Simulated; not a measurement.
{"formula": "LaFeCuSi2", "space_group": "I-4m2", "property": "magnetic ground state among collinear orders", "method": {"name": "r²SCAN", "program": "dft", "known_error": "On metals of V to Ni other than oxides and halides in our tests, it told rightly whether a magnet has a net moment or is an antiferromagnet in 82 of 96, made strong magnets' net moments 14% too large on average, and gave moments to 13 of 22 that have no magnetic order. Its competing phases and elements may have used any of our builds. Put on one zero, their energies agreed within 0.13 meV per atom in nine of ten, but about one magnetic run in fifty ended in another state."}, "notes": ["The moments are spins alone, and a site's is that within a sphere whose radius is about 0.4 of its atom's shortest bond.", "r²SCAN puts the magnetic metals Cr, Fe and Co too low in energy beside many of their compounds, so one that has been made can seem unstable, most of all where that element is among its competing phases.", "Plain r²SCAN's moments in the antiferromagnetic metals that we tested were about right where the measured ones are large, but 1 to 2 μB too high where those are about 2 μB or less. Plain r²SCAN also gives moments, small or large, to many metals that have no magnetic order."], "caution": "Some of these results are doubtful; see the notes after them.", "values": {"magnetic_order": "antiferromagnetic", "kind_of_order_is_decided_in_this_method": true, "net_moment_μB_per_formula_unit": 0.0, "site_moments_μB": {"Fe": [2.45, -2.45]}, "list_of_orders": [{"order": "the ground state's order (spins opposed in all of the Fe–Fe pairs at 4.15 Å and half at 5.77 Å)", "energy_meV_per_magnetic_atom": -92}, {"order": "parallel spins", "energy_meV_per_magnetic_atom": 0}, {"order": "spins opposed in half of the Fe–Fe pairs at 4.15 Å and half at 5.77 Å", "energy_meV_per_magnetic_atom": 30}, {"order": "spins opposed in none of the Fe–Fe pairs at 4.15 Å and all at 5.77 Å", "energy_meV_per_magnetic_atom": 51}]}, "structure": {"cell": {"a": 4.152, "c": 9.943}, "sites": [["La", "2a", 0, 0, 0], ["Fe", "2c", 0, 0.5, 0.25], ["Cu", "2d", 0, 0.5, 0.75], ["Si", "4e", 0, 0, 0.3712]], "relaxed_in": "r²SCAN", "starting_structure": "a calculated one from the Open Quantum Materials Database"}, "ground_state": {"method": "r²SCAN", "program": "dft", "energy_above_hull_meV_per_atom": 51}, "notes_on_the_results": {"notes": ["By their coarse meshes of k-points, the list's energies can be several meV off.", "Spins are opposed in all of the Fe–Fe pairs at 4.15 Å and in half at 5.77 Å. The spins form alternating (110) layers, 2.9 Å apart.", "This is the lowest state found from nine collinear starts. The list's distances and energies, per Fe, are from rougher runs with fewer k-points, on the structure relaxed from parallel spins. With the two compared states relaxed and with the full k-points, this state lies 95 meV per Fe below parallel spins. The list leaves out the state without moments, which lies at +710."]}}